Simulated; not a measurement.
{"formula": "La5NbN6", "space_group": "C2/m", "property": "electric field gradients and quadrupole couplings", "method": {"name": "r²SCAN", "program": "dft", "known_error": "In our tests on 74 crystals, 83 quadrupole couplings of various elements lay typically 10% from the measured ones, and within 25% four times in five, though small ones can be far off."}, "notes": ["The gradients are for atoms at rest. Vzz is the tensor's principal value of largest size. A coupling is the size of eQVzz/h, for the isotope's tabulated quadrupole moment Q (Stone, IAEA, INDC(NDS)-0833, 2021). A site's number counts its element's sites in the structure's order."], "values": {"sites": {"La1": {"Vzz_1e21_V_per_m2": -21.8, "asymmetry": 0.65, "isotope": "139La", "quadrupole_coupling_size_MHz": 109, "highest_NQR_line_MHz": 22.2}, "La2": {"Vzz_1e21_V_per_m2": -14.8, "asymmetry": 0.31, "isotope": "139La", "quadrupole_coupling_size_MHz": 73.6, "highest_NQR_line_MHz": 15.6}, "La3": {"Vzz_1e21_V_per_m2": 11.3, "asymmetry": 0.1, "isotope": "139La", "quadrupole_coupling_size_MHz": 56.1, "highest_NQR_line_MHz": 12.0}, "Nb": {"Vzz_1e21_V_per_m2": 4.15, "asymmetry": 0.14, "Vzz_axis": "towards a neighbouring N", "isotope": "93Nb", "quadrupole_coupling_size_MHz": 32.1, "highest_NQR_line_MHz": 5.34}, "N1": {"Vzz_1e21_V_per_m2": 1.77, "asymmetry": 0.14, "isotope": "14N", "quadrupole_coupling_size_MHz": 0.876, "highest_NQR_line_MHz": 0.687}, "N2": {"Vzz_1e21_V_per_m2": 1.57, "asymmetry": 0.23, "isotope": "14N", "quadrupole_coupling_size_MHz": 0.775, "highest_NQR_line_MHz": 0.626}}}, "structure": {"cell": {"a": 6.252, "b": 10.851, "c": 6.2, "beta": 109.25}, "sites": [["La", "2a", 0, 0, 0], ["La", "4g", 0, 0.3373, 0], ["La", "4h", 0, 0.1675, 0.5], ["Nb", "2d", 0, 0.5, 0.5], ["N", "4i", 0.2841, 0, 0.7303], ["N", "8j", 0.2169, 0.357, 0.7184]], "relaxed_in": "r²SCAN", "starting_structure": "a calculated one from the Alexandria database"}, "ground_state": {"method": "r²SCAN", "program": "dft", "energy_above_hull_meV_per_atom": 53, "magnetic_order": "none"}, "notes_on_the_results": {"notes": ["By Löwdin's projections, Nb's d orbitals hold 3.44 electrons, and dxy + dx²−y² − (dxz + dyz)/2 − dz² is +0.03, with z along the axis of Vzz. These counts move charge from anions to cations, so they compare only between sites with like neighbours, and to about 0.03 electron. A positive imbalance makes Vzz more positive, but uneven p orbitals, which aren't counted, often outweigh it.", "At La1, La2, La3, N1 and N2, a coarser mesh of k-points may change the gradient by up to a quarter, or by 0.04 × 10²¹ V/m² where it is small."]}, "run_times": {"this_property": ["r²SCAN single point with electric field gradients, 2 runs (12 atoms): 10 s (8×8×8 k-mesh) and 19 s (972 k-points) on 16 vCPUs (AMD EPYC).", "r²SCAN single point (12 atoms, 8×8×8 k-mesh): 17 s on 16 vCPUs (AMD EPYC).", "Together these used 12 vCPU-minutes."]}}